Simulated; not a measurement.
{"formula": "C18H20CuN6O10", "space_group": "P-1", "property": "Bader charges", "method": {"name": "r²SCAN+rVV10, with Bader's analysis of the density", "program": "our DFT code", "known_error": "In our tests on over 100 crystals, our DFT code's and VASP's mean charges of an element differed by 0.01 e in the median, and by about 0.3 e at most, in perchlorates, where our DFT code's match a calculation with all the electrons."}, "notes": ["Sites are numbered by element in the order of the structure's list, and are given only where an element's atoms differ by 0.05 e or more.", "A Bader charge is not an oxidation state: in a salt it's usually smaller, and in an alloy it also counts how the atoms share the space.", "Our own script averages the atoms' charges, and gives any maximum of the density on a bond between two like atoms of a non-metal or metalloid to those atoms.", "The remaining notes are on the crystal's structure and ground state.", "r²SCAN binds monovalent Cu in oxides too weakly against divalent Cu and the metal, by about 0.1 eV for each Cu atom in our test against measurement. So it makes Cu₂O unstable against CuO and Cu, though the real one is stable.", "Without a U, the gap in r²SCAN+rVV10 of a compound with moments on an open d shell can be several times too narrow.", "r²SCAN+rVV10 can choose the wrong magnetic order, or give one to a crystal that really has none."], "caution": "The crystal's structure or ground state is in some doubt; see the notes after the results.", "structure": {"cell": {"a": 6.081, "b": 7.591, "c": 12.299, "alpha": 76.86, "beta": 88.1, "gamma": 70.33}, "sites": [["Cu", "1a", 0, 0, 0], ["C", "2i", 0.1168, 0.4762, 0.3758], ["C", "2i", 0.1523, 0.6884, 0.6436], ["C", "2i", 0.17, 0.1679, 0.5008], ["C", "2i", 0.2653, 0.2153, 0.9055], ["C", "2i", 0.3263, 0.8736, 0.2456], ["C", "2i", 0.37, 0.7146, 0.9033], ["C", "2i", 0.3749, 0.0235, 0.8763], ["C", "2i", 0.4367, 0.0206, 0.1918], ["C", "2i", 0.4361, 0.3277, 0.1625], ["O", "2i", 0.0926, 0.2271, 0.969], ["O", "2i", 0.1514, 0.8664, 0.2033], ["O", "2i", 0.2921, 0.4925, 0.4171], ["O", "2i", 0.3498, 0.3425, 0.8691], ["O", "2i", 0.4279, 0.7683, 0.3414], ["N", "2i", 0.044, 0.3285, 0.4115], ["N", "2i", 0.2805, 0.8897, 0.922], ["N", "2i", 0.3411, 0.1965, 0.2107], ["H", "2i", 0.0105, 0.5869, 0.3059], ["H", "2i", 0.091, 0.8134, 0.6809], ["H", "2i", 0.0468, 0.1366, 0.5625], ["H", "2i", 0.2296, 0.5603, 0.7096], ["H", "2i", 0.2839, 0.7045, 0.5832], ["H", "2i", 0.2531, 0.041, 0.4668], ["H", "2i", 0.2866, 0.6102, 0.9383], ["H", "2i", 0.3021, 0.2033, 0.54], ["H", "2i", 0.3592, 0.6564, 0.3718], ["H", "2i", 0.359, 0.4718, 0.1761]], "relaxed_in": "r²SCAN+rVV10", "starting_structure": "a measured one from the Crystallography Open Database"}, "values": {"mean_charges_e": {"Cu": 1.21, "C": 0.89, "O": -1.23, "N": -1.28, "H": 0.14}, "charges_of_unlike_sites_e": {"C1": 1.51, "C2": 0.33, "C3": 0.31, "C4": 1.78, "C5": 1.77, "C6": 0.56, "C7": 0.53, "C8": 0.59, "C9": 0.59, "N1": -1.31, "N2": -1.31, "N3": -1.23, "H1": 0.1, "H2": 0.03, "H3": 0.04, "H4": 0.1, "H5": 0.06, "H6": 0.04, "H7": 0.17, "H8": 0.11, "H9": 0.66, "H10": 0.12}, "mean_basin_volumes_Å3": {"Cu": 10.2, "C": 7.7, "O": 16.8, "N": 13.1, "H": 5.8}}, "ground_state": {"method": "r²SCAN+rVV10", "program": "our DFT code", "energy_above_hull_meV_per_atom": 226, "magnetic_order": "ferromagnetic", "kind_of_order_is_decided_in_this_method": false}, "notes_on_the_results": {"notes": ["The remaining notes are on the crystal's structure and ground state.", "Its volume ends 7% smaller than in the measured structure from which it began. The calculation leaves out thermal and zero-point expansion.", "The magnetic order is undecided, since the lowest states are too close to rank with confidence.", "The gap depends on the order: in r²SCAN+rVV10 and on the same k-points, another state, with opposed spins and no net moment, has a gap that is 0.05 eV wider."]}, "run_times": {"this_property": ["Our DFT code, r²SCAN+rVV10 single point with Bader charges (55 atoms, 90 k-points, spin-polarised): 2.2 min on 16 vCPUs (Intel Xeon)."]}}